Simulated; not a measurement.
{"material": "amorphous SiO₂/largely crystalline HfO₂ with an oxide layer of 50% Ba and 50% Te", "family": "dipole layers between amorphous silica and largely crystalline hafnia", "design": {"dopant": "Te", "codopant": "Ba", "share": 50}, "added_cations_1e14_per_cm2": {"Ba": 3.63, "Te": 3.63}, "method": "Learned potentials made this structure. NEP89 quenched the two films, and PET-MAD relaxed them, and then, with every mass set to 25 u, melted the middle of the stack at 5000 K, held it at 3200 K for 4.5 ps, cooled it to 1400 K in 9 ps and then to 100 K, and relaxed it. r²SCAN at 500 eV (PAW, Γ point, dipole correction) then relaxed it for up to 12 steps, towards 0.12 eV/Å. Atoms tagged 0 stayed where the potentials put them, and those tagged 2 moved as one body. The undoped stacks' and crystalline oxides' values were calculated beforehand in the DFT code, with the same PAW files. A threshold shift is the vacuum step of a blank, which is the same stack with a layer of HfO₂, less this stack's.", "check_against_measurements": "This method missed its check: for six elements, differences between mean shifts were 0.32 V off, where 0.25 was allowed and predicting no change gives 0.44. That supports a large change's direction, and not its size. The other quantities are unchecked. No measured shift was compared for Ba. No measured shift was compared for Te.", "limits": "There is no silicon channel, gate metal or fixed charge, and the layer was put at the interface by hand. The potentials have no explicit long-range electrostatics. PET-MAD's energies favour large dipoles more than r²SCAN's do, so it probably exaggerates differences between layers. The slab's free faces can set its gap. The melt's height is fixed by an assumed volume for each oxide, which the added thickness mostly repeats.", "note": "This is one small glass. Its step scatters from glass to glass by 0.6 to 1.2 V, depending on the layer, so only the mean of many is a prediction. A state's shares are as the DFT code divides it among the atoms, and another division would give other shares.", "zero_of_the_shifts": "The blank only adds HfO₂ to HfO₂, which should shift nothing, yet its vacuum step lies 0.26 ± 0.05 V from that of the stack with no layer, for an unknown cause. So the zero of these shifts is unsure by about that much, and those from the blank were mostly more negative than the measured ones.", "threshold_shift_of_all_cells_V": {"mean": -1.042, "standard_error": 0.08, "cells": 127, "mean_from_the_stack_with_no_layer": -0.766}, "r2SCAN": {"vacuum_step_hafnia_less_silica_eV": -1.78, "slab_gap_eV": 3.027, "highest_filled_state_shares": {"O": 0.92, "Si": 0.04, "Hf": 0.0, "Te": 0.0, "Ba": 0.04}, "lowest_empty_state_shares": {"O": 0.49, "Si": 0.03, "Hf": 0.0, "Te": 0.47, "Ba": 0.02}, "threshold_shift_V": 0.231, "largest_force_left_eV_per_angstrom": 0.111, "dopants": {"Ba": {"effective_coordination_number": 4.98, "oxygen_bond_angstrom": 2.672, "share_of_its_oxygens_on_Si": 0.62, "share_of_its_oxygens_on_Hf": 0.33}, "Te": {"effective_coordination_number": 3.05, "oxygen_bond_angstrom": 1.906, "share_of_its_oxygens_on_Si": 0.17, "share_of_its_oxygens_on_Hf": 0.58}}, "Si_O_Si_bridges": 42, "oxygens_on_one_Si": 12, "O_O_bonds": 0}, "structure_from_the_learned_potentials": {"cell_angstrom": [10.5, 10.5, 30.0], "elements": "O O Si O O O O O O O Si O O O Si Si O O Si Si O O Si Si O O Si O Si Si O Si Si Si Si Si O Si Si O Si O Si O O O O O Si O O O O O O Si O O O O O O O Si O O Si O O O O O Hf O O Hf O O O O O Hf Hf Hf O Hf O O O O Hf O O O Hf O O Hf Hf O O O O O O O Hf O O O Hf Hf Hf O O O O O O O O Hf O O O Hf Hf Hf O Hf O Hf O O Hf O O O O Hf Hf Hf O O Te O Ba Ba O O O Te O Te Ba O Te O O O O O O Ba", "tags": "01011101001011010000100101111100011100000000010100001111011111011111100021121221221111222221221111221121121221112112212122112112122221121122122111111111111111111111", "positions_angstrom": [[8.918, 8.432, 8.391], [4.609, 8.723, 14.979], [9.775, 1.052, 7.157], [8.741, 0.496, 12.264], [0.533, 6.761, 9.319], [6.83, 9.898, 10.709], [4.837, 8.443, 7.989], [0.414, 5.694, 19.314], [6.283, 1.078, 8.605], [0.777, 1.049, 6.57], [8.404, 7.134, 11.962], [5.702, 6.305, 5.56], [9.437, 7.824, 10.921], [4.923, 6.598, 9.975], [7.134, 6.383, 6.433], [4.307, 8.481, 13.451], [3.78, 4.45, 5.306], [2.109, 9.531, 5.445], [1.842, 8.138, 6.286], [5.511, 2.351, 7.959], [3.377, 2.235, 19.311], [2.535, 3.349, 7.259], [4.111, 5.93, 5.956], [10.008, 1.481, 12.629], [6.579, 3.515, 7.736], [2.784, 7.812, 13.384], [0.658, 0.768, 9.785], [5.226, 4.905, 11.972], [1.64, 6.468, 20.032], [10.119, 8.162, 9.499], [4.159, 5.885, 7.58], [8.142, 3.76, 7.458], [2.794, 3.078, 8.828], [4.962, 0.756, 12.746], [10.082, 4.555, 12.629], [1.108, 5.476, 10.207], [8.94, 2.442, 6.858], [2.239, 0.499, 6.143], [9.228, 8.556, 6.8], [8.087, 7.658, 6.031], [5.133, 6.892, 8.423], [8.111, 5.044, 6.433], [3.501, 2.99, 5.995], [4.367, 2.756, 9.028], [4.866, 2.257, 6.485], [10.473, 4.67, 11.023], [2.849, 6.98, 5.637], [1.233, 7.897, 20.714], [3.508, 9.333, 8.318], [3.264, 0.193, 7.424], [6.653, 6.576, 7.975], [2.259, 8.384, 7.855], [7.17, 6.464, 11.171], [1.988, 6.138, 11.438], [0.39, 1.137, 13.889], [5.661, 0.308, 9.972], [0.204, 7.961, 6.343], [2.152, 4.389, 9.568], [9.325, 3.038, 12.606], [5.232, 7.53, 12.531], [3.016, 8.412, 10.437], [5.315, 1.357, 11.227], [8.663, 4.085, 8.969], [7.502, 9.968, 12.239], [4.253, 10.203, 9.551], [9.049, 5.877, 12.792], [5.55, 6.361, 11.448], [1.936, 1.712, 9.311], [6.403, 0.132, 13.243], [9.102, 10.183, 6.548], [2.8, 1.732, 5.212], [9.939, 0.973, 8.777], [10.38, 8.057, 24.361], [8.275, 1.77, 17.31], [8.63, 5.144, 21.123], [6.88, 2.809, 24.363], [8.998, 4.257, 17.221], [1.633, 4.102, 24.735], [3.38, 1.334, 22.974], [6.869, 7.176, 15.986], [10.378, 9.308, 22.777], [3.38, 2.808, 24.361], [3.341, 9.001, 20.633], [10.183, 9.243, 20.725], [3.365, 10.233, 19.091], [6.857, 9.001, 20.543], [8.63, 1.663, 24.788], [3.38, 6.585, 22.976], [6.881, 6.584, 22.975], [8.628, 9.352, 24.735], [8.63, 5.472, 23.263], [8.551, 0.004, 21.12], [10.381, 6.586, 22.972], [1.629, 1.661, 24.786], [8.616, 1.19, 19.209], [5.153, 5.196, 21.081], [10.453, 2.543, 18.756], [10.349, 3.997, 20.588], [3.38, 8.058, 24.363], [5.13, 1.662, 24.787], [10.364, 10.463, 19.121], [1.5, 2.755, 20.75], [10.38, 1.335, 22.975], [5.073, 10.399, 21.096], [6.825, 10.433, 19.117], [5.131, 6.912, 24.787], [5.032, 6.318, 19.237], [6.879, 9.307, 22.779], [10.379, 4.059, 22.781], [8.827, 2.688, 20.648], [5.154, 1.23, 19.478], [6.974, 3.322, 17.416], [6.881, 8.057, 24.362], [6.883, 2.402, 19.315], [3.877, 4.36, 15.768], [5.126, 4.103, 24.736], [8.627, 4.104, 24.737], [3.049, 7.107, 19.468], [6.88, 1.335, 22.976], [6.655, 4.911, 18.881], [8.632, 6.911, 24.788], [5.13, 0.222, 23.262], [8.365, 9.112, 17.042], [1.66, 10.432, 21.089], [3.38, 4.058, 22.778], [1.641, 1.158, 19.321], [6.962, 3.92, 20.697], [1.629, 0.222, 23.26], [5.171, 2.638, 20.984], [5.13, 5.472, 23.263], [5.129, 9.352, 24.736], [8.629, 0.223, 23.262], [6.88, 4.057, 22.78], [2.03, 1.648, 17.272], [3.45, 3.707, 20.733], [1.628, 9.352, 24.734], [1.888, 5.302, 21.17], [8.66, 8.055, 20.319], [3.38, 9.306, 22.778], [10.38, 2.808, 24.363], [3.27, 3.384, 17.383], [1.629, 5.472, 23.263], [1.629, 6.912, 24.788], [6.543, 4.554, 15.916], [6.558, 8.836, 16.906], [6.481, 7.83, 18.668], [8.885, 6.681, 17.955], [3.12, 4.08, 13.207], [0.713, 4.533, 13.702], [4.646, 6.485, 17.248], [5.144, 2.338, 17.467], [5.251, 5.896, 15.573], [7.916, 8.474, 12.768], [10.419, 3.049, 16.831], [7.288, 3.574, 10.808], [4.021, 9.906, 12.658], [1.812, 8.056, 11.722], [1.367, 4.225, 17.066], [4.192, 1.765, 13.68], [0.562, 9.54, 9.762], [0.435, 1.294, 11.28], [3.664, 4.66, 18.95], [5.108, 7.89, 20.691], [2.455, 0.253, 15.054]]}, "structure_after_r2SCAN": {"cell_angstrom": [10.5, 10.5, 30.0], "elements": "O O Si O O O O O O O Si O O O Si Si O O Si Si O O Si Si O O Si O Si Si O Si Si Si Si Si O Si Si O Si O Si O O O O O Si O O O O O O Si O O O O O O O Si O O Si O O O O O Hf O O Hf O O O O O Hf Hf Hf O Hf O O O O Hf O O O Hf O O Hf Hf O O O O O O O Hf O O O Hf Hf Hf O O O O O O O O Hf O O O Hf Hf Hf O Hf O Hf O O Hf O O O O Hf Hf Hf O O Te O Ba Ba O O O Te O Te Ba O Te O O O O O O Ba", "tags": "01011101001011010000100101111100011100000000010100001111011111011111100021121221221111222221221111221121121221112112212122112112122221121122122111111111111111111111", "positions_angstrom": [[8.918, 8.432, 8.391], [4.732, 8.804, 14.854], [9.775, 1.052, 7.157], [8.706, 0.615, 12.32], [0.527, 6.758, 9.28], [6.871, 9.972, 10.701], [4.837, 8.443, 7.989], [1.136, 6.167, 18.874], [6.283, 1.078, 8.605], [0.777, 1.049, 6.57], [8.474, 7.231, 11.954], [5.702, 6.305, 5.56], [9.558, 7.883, 10.947], [4.958, 6.528, 9.966], [7.134, 6.383, 6.433], [4.376, 8.618, 13.341], [3.78, 4.45, 5.306], [2.109, 9.531, 5.445], [1.842, 8.138, 6.286], [5.511, 2.351, 7.959], [4.066, 2.7, 18.957], [2.535, 3.349, 7.259], [4.111, 5.93, 5.956], [10.016, 1.556, 12.634], [6.579, 3.515, 7.736], [2.943, 7.789, 13.229], [0.662, 0.785, 9.778], [5.359, 5.136, 12.146], [2.339, 6.956, 19.611], [10.148, 8.182, 9.475], [4.159, 5.885, 7.58], [8.142, 3.76, 7.458], [2.794, 3.078, 8.828], [4.949, 0.868, 12.72], [10.092, 4.631, 12.681], [1.123, 5.504, 10.194], [8.94, 2.442, 6.858], [2.239, 0.499, 6.143], [9.228, 8.556, 6.8], [8.087, 7.658, 6.031], [5.133, 6.892, 8.423], [8.111, 5.044, 6.433], [3.501, 2.99, 5.995], [4.367, 2.756, 9.028], [4.866, 2.257, 6.485], [10.528, 4.724, 11.087], [2.849, 6.98, 5.637], [1.909, 8.382, 20.285], [3.508, 9.333, 8.318], [3.264, 0.193, 7.424], [6.653, 6.576, 7.975], [2.259, 8.384, 7.855], [7.263, 6.598, 11.098], [2.01, 6.22, 11.39], [0.426, 1.241, 13.877], [5.67, 0.343, 9.971], [0.204, 7.961, 6.343], [2.155, 4.394, 9.576], [9.353, 3.12, 12.624], [5.347, 7.842, 12.302], [3.061, 8.364, 10.228], [5.334, 1.427, 11.205], [8.663, 4.085, 8.969], [7.505, 10.049, 12.234], [4.272, 10.239, 9.549], [9.072, 5.962, 12.801], [5.652, 6.514, 11.422], [1.943, 1.724, 9.323], [6.358, 0.166, 13.221], [9.102, 10.183, 6.548], [2.8, 1.732, 5.212], [9.939, 0.973, 8.777], [11.08, 8.56, 23.96], [8.929, 2.23, 16.91], [9.332, 5.648, 20.713], [7.579, 3.312, 23.963], [9.673, 4.719, 16.769], [2.332, 4.606, 24.334], [4.08, 1.837, 22.573], [7.531, 7.63, 15.574], [11.078, 9.812, 22.377], [4.08, 3.311, 23.961], [4.04, 9.485, 20.234], [10.872, 9.735, 20.325], [4.051, 10.701, 18.704], [7.538, 9.502, 20.143], [9.33, 2.166, 24.387], [4.08, 7.088, 22.575], [7.581, 7.087, 22.574], [9.328, 9.855, 24.335], [9.33, 5.975, 22.862], [9.257, 0.511, 20.717], [11.08, 7.09, 22.571], [2.328, 2.164, 24.385], [9.317, 1.687, 18.807], [5.848, 5.687, 20.674], [11.139, 3.051, 18.332], [11.047, 4.491, 20.179], [4.08, 8.561, 23.962], [5.829, 2.165, 24.386], [11.063, 10.942, 18.708], [2.185, 3.259, 20.366], [11.079, 1.838, 22.574], [5.775, 10.892, 20.698], [7.529, 10.92, 18.709], [5.83, 7.415, 24.387], [5.716, 6.789, 18.826], [7.579, 9.81, 22.378], [11.079, 4.562, 22.38], [9.532, 3.189, 20.256], [5.861, 1.725, 19.077], [7.655, 3.793, 17.009], [7.581, 8.56, 23.962], [7.597, 2.893, 18.93], [4.552, 4.784, 15.382], [5.825, 4.606, 24.335], [9.326, 4.607, 24.337], [3.746, 7.595, 19.056], [7.58, 1.838, 22.575], [7.359, 5.393, 18.478], [9.332, 7.414, 24.387], [5.83, 0.725, 22.862], [9.1, 9.533, 16.62], [2.343, 10.927, 20.699], [4.079, 4.561, 22.377], [2.315, 1.658, 18.951], [7.663, 4.412, 20.297], [2.328, 0.725, 22.859], [5.882, 3.134, 20.584], [5.829, 5.975, 22.862], [5.829, 9.855, 24.335], [9.328, 0.726, 22.862], [7.579, 4.56, 22.379], [2.737, 2.078, 16.923], [4.148, 4.191, 20.344], [2.328, 9.856, 24.333], [2.586, 5.812, 20.767], [9.341, 8.56, 19.918], [4.08, 9.81, 22.378], [11.08, 3.311, 23.963], [3.955, 3.804, 16.998], [2.329, 5.976, 22.862], [2.328, 7.415, 24.387], [7.206, 4.975, 15.49], [7.298, 9.278, 16.484], [7.148, 8.338, 18.238], [9.546, 7.115, 17.593], [3.188, 4.287, 13.199], [0.683, 4.628, 13.817], [5.381, 6.829, 16.863], [5.834, 2.804, 17.112], [5.897, 6.3, 15.155], [7.985, 8.571, 12.753], [11.066, 3.514, 16.355], [7.297, 3.654, 10.832], [3.939, 10.056, 12.622], [1.942, 8.137, 11.611], [2.064, 4.635, 16.528], [4.224, 1.908, 13.656], [0.603, 9.556, 9.724], [0.398, 1.304, 11.266], [4.33, 5.121, 18.554], [5.807, 8.381, 20.286], [2.492, 0.316, 15.026]]}, "run_times": ["melt and quench of 2 cells with the learned potential PET-MAD, 64 runs (164 atoms): 2,436 to 5,922 s each on 4 vCPUs (AMD EPYC, Intel Xeon).", "r²SCAN relaxation, 127 runs (164 atoms): 134 to 1,048 s each on 16 vCPUs (AMD EPYC, Intel Xeon).", "HSE06 single point, 4 runs (164 atoms): 400 to 877 s each on 16 vCPUs (AMD EPYC, Intel Xeon)."]}